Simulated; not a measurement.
{"material": "amorphous SiO₂/largely crystalline HfO₂ with an oxide layer of 75% Ta and 25% In", "family": "dipole layers between amorphous silica and largely crystalline hafnia", "design": {"dopant": "In", "codopant": "Ta", "share": 75}, "added_cations_1e14_per_cm2": {"In": 1.81, "Ta": 5.44}, "method": "Learned potentials made this structure. NEP89 quenched the two films, and PET-MAD relaxed them, and then, with every mass set to 25 u, melted the middle of the stack at 5000 K, held it at 3200 K for 4.5 ps, cooled it to 1400 K in 9 ps and then to 100 K, and relaxed it. r²SCAN at 500 eV (PAW, Γ point, dipole correction) then relaxed it for up to 12 steps, towards 0.12 eV/Å. Atoms tagged 0 stayed where the potentials put them, and those tagged 2 moved as one body. The undoped stacks' and crystalline oxides' values were calculated beforehand in the DFT code, with the same PAW files. A threshold shift is the vacuum step of a blank, which is the same stack with a layer of HfO₂, less this stack's.", "check_against_measurements": "This method missed its check: for six elements, differences between mean shifts were 0.32 V off, where 0.25 was allowed and predicting no change gives 0.44. That supports a large change's direction, and not its size. The other quantities are unchecked. No measured shift was compared for In.", "limits": "There is no silicon channel, gate metal or fixed charge, and the layer was put at the interface by hand. The potentials have no explicit long-range electrostatics. PET-MAD's energies favour large dipoles more than r²SCAN's do, so it probably exaggerates differences between layers. The slab's free faces can set its gap. The melt's height is fixed by an assumed volume for each oxide, which the added thickness mostly repeats.", "note": "This is one small glass. Its step scatters from glass to glass by 0.6 to 1.2 V, depending on the layer, so only the mean of many is a prediction. A state's shares are as the DFT code divides it among the atoms, and another division would give other shares.", "zero_of_the_shifts": "The blank only adds HfO₂ to HfO₂, which should shift nothing, yet its vacuum step lies 0.26 ± 0.05 V from that of the stack with no layer, for an unknown cause. So the zero of these shifts is unsure by about that much, and those from the blank were mostly more negative than the measured ones. This layer's mean shift is negative from the blank and positive from the stack with no layer, so the calculation doesn't show which way it moves a threshold.", "threshold_shift_of_all_cells_V": {"mean": -0.148, "standard_error": 0.063, "cells": 125, "mean_from_the_stack_with_no_layer": 0.108}, "r2SCAN": {"vacuum_step_hafnia_less_silica_eV": -1.954, "slab_gap_eV": 3.581, "highest_filled_state_shares": {"Si": 0.04, "O": 0.95, "Hf": 0.0, "In": 0.0, "Ta": 0.01}, "lowest_empty_state_shares": {"Si": 0.0, "O": 0.47, "Hf": 0.11, "In": 0.31, "Ta": 0.12}, "threshold_shift_V": 0.353, "largest_force_left_eV_per_angstrom": 0.092, "dopants": {"In": {"effective_coordination_number": 4.59, "oxygen_bond_angstrom": 2.106, "share_of_its_oxygens_on_Si": 0.0, "share_of_its_oxygens_on_Hf": 0.67}, "Ta": {"effective_coordination_number": 4.93, "oxygen_bond_angstrom": 1.936, "share_of_its_oxygens_on_Si": 0.18, "share_of_its_oxygens_on_Hf": 0.36}}, "Si_O_Si_bridges": 46, "oxygens_on_one_Si": 4, "O_O_bonds": 0}, "structure_from_the_learned_potentials": {"cell_angstrom": [10.5, 10.5, 30.0], "elements": "Si Si Si Si O Si O O O O O O O O Si O Si O O O O Si Si O Si O Si Si O Si O Si O O Si O O Si Si O Si O O O Si O Si O O O O O O O O Si O O O Si O O O O O O Si O O O Si O O O O Hf Hf Hf O O Hf O Hf O Hf O O Hf O O Hf Hf O O Hf Hf O O Hf Hf O O O O Hf O O Hf O Hf O O Hf O O O O O O O Hf O O O O Hf Hf O O O O O Hf Hf O O O O O O O O Hf Hf O In Ta O Ta O Ta O O In Ta O O O O O O Ta O O O Ta O O O O", "tags": "10110101010010101001100110010000001010010001110011011111001011010101111012222222211112211112212111111122111221212121221211121121221112221212222211111111111111111111111111", "positions_angstrom": [[2.555, 1.257, 12.979], [0.029, 0.477, 6.448], [5.155, 1.046, 11.388], [1.247, 1.187, 10.07], [0.359, 4.674, 5.809], [9.365, 2.662, 11.172], [9.82, 3.483, 7.831], [8.994, 1.262, 11.889], [0.684, 6.24, 8.018], [6.603, 0.415, 11.796], [0.181, 1.954, 5.796], [3.672, 9.9, 8.1], [9.456, 7.8, 10.167], [10.15, 7.222, 5.82], [4.69, 3.784, 9.794], [7.643, 7.976, 5.898], [10.163, 6.557, 9.277], [6.54, 6.491, 7.696], [8.519, 3.264, 5.528], [4.57, 10.389, 10.429], [0.79, 8.333, 12.032], [5.299, 6.483, 8.707], [2.772, 0.63, 7.498], [1.186, 4.725, 11.846], [8.113, 10.479, 11.424], [7.267, 3.893, 7.75], [9.726, 9.904, 8.969], [2.76, 5.073, 11.939], [4.418, 3.445, 8.199], [9.18, 8.419, 6.324], [9.658, 9.838, 5.648], [4.358, 3.107, 6.629], [4.987, 6.878, 5.617], [2.139, 1.494, 8.727], [10.352, 5.046, 12.722], [1.559, 10.446, 6.656], [9.842, 8.878, 14.626], [0.732, 6.16, 6.388], [6.57, 6.749, 6.107], [5.12, 7.964, 9.382], [3.713, 6.039, 6.28], [9.44, 8.628, 7.943], [3.912, 6.239, 7.884], [5.319, 2.453, 10.53], [4.047, 9.19, 9.511], [3.01, 6.674, 11.741], [8.556, 4.02, 8.705], [9.779, 0.637, 7.892], [10.364, 2.412, 18.568], [9.516, 6.439, 12.421], [2.232, 6.563, 5.887], [0.209, 2.4, 10.3], [5.511, 5.222, 9.734], [8.636, 9.118, 12.218], [8.299, 3.17, 10.045], [9.711, 7.933, 11.802], [7.074, 5.351, 5.457], [8.817, 5.601, 9.028], [9.394, 3.8, 12.312], [9.993, 3.36, 6.219], [0.979, 6.526, 10.24], [2.058, 1.092, 11.443], [3.708, 4.437, 5.932], [0.534, 10.207, 9.861], [3.584, 1.677, 6.54], [2.095, 5.833, 16.099], [7.146, 3.866, 6.125], [3.438, 4.159, 10.779], [2.669, 8.637, 10.13], [8.375, 10.219, 9.843], [1.877, 7.595, 11.048], [5.812, 2.971, 5.895], [0.903, 0.184, 20.862], [0.844, 6.55, 24.49], [7.848, 6.55, 24.483], [4.347, 10.431, 23.013], [6.096, 2.596, 24.113], [7.847, 10.433, 23.014], [6.096, 4.066, 22.72], [9.599, 6.595, 22.528], [9.596, 2.595, 24.12], [6.212, 0.008, 19.046], [4.347, 9.563, 18.816], [7.883, 0.237, 20.918], [0.769, 9.262, 19.033], [6.098, 6.594, 22.527], [9.597, 4.067, 22.729], [4.311, 4.083, 19.321], [3.231, 4.869, 13.488], [7.95, 2.656, 20.098], [7.995, 9.312, 19.302], [7.847, 5.181, 23.01], [7.843, 3.743, 24.54], [7.83, 7.954, 20.836], [0.847, 5.183, 23.016], [7.659, 4.203, 18.62], [4.342, 5.458, 20.905], [7.784, 5.399, 20.712], [0.928, 4.09, 19.282], [2.597, 1.423, 20.462], [4.405, 2.72, 20.749], [4.748, 8.344, 17.261], [2.593, 1.347, 22.53], [2.596, 9.319, 22.729], [9.669, 1.521, 20.422], [9.55, 7.987, 18.933], [6.92, 0.422, 15.0], [0.845, 10.433, 23.016], [6.098, 1.344, 22.53], [6.168, 6.773, 20.411], [2.593, 6.598, 22.532], [0.842, 5.431, 20.854], [4.347, 5.182, 23.012], [7.934, 9.883, 17.231], [4.348, 6.548, 24.486], [9.608, 5.008, 18.951], [9.596, 9.318, 22.724], [4.347, 3.741, 24.538], [4.33, 0.204, 20.793], [6.097, 9.316, 22.723], [6.151, 1.547, 20.406], [2.486, 7.888, 18.412], [1.219, 0.97, 16.448], [0.846, 1.301, 24.491], [4.592, 0.522, 17.176], [9.55, 6.629, 20.388], [2.596, 2.595, 24.116], [4.708, 6.196, 16.188], [7.845, 8.992, 24.541], [0.843, 8.993, 24.541], [4.421, 7.961, 20.194], [5.881, 5.345, 18.899], [2.653, 6.817, 20.356], [2.595, 7.846, 24.117], [4.347, 8.99, 24.54], [0.847, 3.744, 24.543], [7.477, 5.454, 16.99], [7.847, 1.301, 24.49], [0.965, 7.905, 20.545], [4.346, 1.299, 24.485], [2.597, 4.068, 22.727], [9.596, 1.346, 22.534], [6.097, 7.844, 24.113], [9.596, 7.845, 24.113], [2.665, 2.77, 18.832], [3.007, 1.708, 16.994], [2.079, 4.223, 14.872], [2.628, 5.29, 18.977], [10.032, 2.081, 16.705], [9.636, 0.044, 19.061], [8.153, 9.637, 15.416], [2.538, 0.026, 18.877], [4.199, 1.238, 12.712], [6.509, 1.222, 16.99], [6.325, 6.923, 16.857], [8.139, 2.6, 17.121], [2.442, 8.551, 15.447], [0.892, 2.758, 20.775], [5.862, 2.794, 18.594], [0.465, 3.497, 16.148], [6.762, 7.734, 18.595], [0.852, 9.77, 15.336], [0.515, 9.119, 17.062], [7.139, 7.955, 15.521], [0.386, 5.031, 14.218], [3.094, 7.293, 16.63], [2.045, 2.578, 13.773], [1.897, 0.073, 13.885], [3.316, 3.464, 16.093], [9.579, 0.654, 15.466]]}, "structure_after_r2SCAN": {"cell_angstrom": [10.5, 10.5, 30.0], "elements": "Si Si Si Si O Si O O O O O O O O Si O Si O O O O Si Si O Si O Si Si O Si O Si O O Si O O Si Si O Si O O O Si O Si O O O O O O O O Si O O O Si O O O O O O Si O O O Si O O O O Hf Hf Hf O O Hf O Hf O Hf O O Hf O O Hf Hf O O Hf Hf O O Hf Hf O O O O Hf O O Hf O Hf O O Hf O O O O O O O Hf O O O O Hf Hf O O O O O Hf Hf O O O O O O O O Hf Hf O In Ta O Ta O Ta O O In Ta O O O O O O Ta O O O Ta O O O O", "tags": "10110101010010101001100110010000001010010001110011011111001011010101111012222222211112211112212111111122111221212121221211121121221112221212222211111111111111111111111111", "positions_angstrom": [[2.806, 1.054, 12.861], [0.029, 0.477, 6.448], [5.36, 1.031, 11.294], [1.313, 1.106, 10.078], [0.359, 4.674, 5.809], [9.468, 2.64, 11.214], [9.82, 3.483, 7.831], [9.117, 1.228, 11.937], [0.684, 6.24, 8.018], [6.745, 0.354, 11.821], [0.181, 1.954, 5.796], [3.672, 9.9, 8.1], [9.498, 7.687, 10.266], [10.15, 7.222, 5.82], [4.78, 3.747, 9.758], [7.643, 7.976, 5.898], [10.198, 6.503, 9.306], [6.54, 6.491, 7.696], [8.519, 3.264, 5.528], [4.743, 10.381, 10.356], [0.963, 8.275, 11.982], [5.299, 6.483, 8.707], [2.772, 0.63, 7.498], [1.303, 4.66, 11.857], [8.266, 10.413, 11.538], [7.267, 3.893, 7.75], [9.726, 9.904, 8.969], [2.884, 4.954, 11.875], [4.418, 3.445, 8.199], [9.18, 8.419, 6.324], [9.658, 9.838, 5.648], [4.358, 3.107, 6.629], [4.987, 6.878, 5.617], [2.139, 1.494, 8.727], [10.54, 4.936, 12.834], [1.559, 10.446, 6.656], [10.619, 8.278, 14.504], [0.732, 6.16, 6.388], [6.57, 6.749, 6.107], [5.189, 7.969, 9.358], [3.713, 6.039, 6.28], [9.44, 8.628, 7.943], [3.912, 6.239, 7.884], [5.518, 2.438, 10.441], [4.126, 9.193, 9.484], [3.136, 6.552, 11.673], [8.556, 4.02, 8.705], [9.779, 0.637, 7.892], [11.195, 1.792, 18.444], [9.748, 6.369, 12.576], [2.232, 6.563, 5.887], [0.33, 2.342, 10.392], [5.532, 5.22, 9.731], [8.865, 9.067, 12.381], [8.416, 3.164, 10.074], [9.893, 7.831, 11.863], [7.074, 5.351, 5.457], [8.817, 5.601, 9.028], [9.515, 3.754, 12.381], [9.993, 3.36, 6.219], [1.056, 6.45, 10.227], [2.212, 0.853, 11.374], [3.708, 4.437, 5.932], [0.567, 10.152, 9.823], [3.584, 1.677, 6.54], [2.711, 5.4, 16.072], [7.146, 3.866, 6.125], [3.495, 4.016, 10.712], [2.783, 8.595, 10.13], [8.451, 10.126, 9.95], [2.011, 7.5, 10.996], [5.812, 2.971, 5.895], [1.752, -0.467, 20.68], [1.739, 5.886, 24.304], [8.742, 5.885, 24.297], [5.242, 9.767, 22.826], [6.991, 1.931, 23.927], [8.741, 9.768, 22.828], [6.991, 3.402, 22.534], [10.494, 5.93, 22.341], [10.49, 1.931, 23.934], [7.079, -0.607, 18.829], [5.18, 8.952, 18.646], [8.761, -0.423, 20.719], [1.64, 8.635, 18.887], [6.993, 5.929, 22.341], [10.492, 3.402, 22.543], [5.174, 3.444, 19.181], [3.458, 4.648, 13.365], [8.817, 2.017, 19.945], [8.866, 8.664, 19.076], [8.742, 4.516, 22.824], [8.737, 3.079, 24.354], [8.703, 7.312, 20.627], [1.742, 4.518, 22.83], [8.51, 3.591, 18.455], [5.219, 4.819, 20.739], [8.655, 4.754, 20.523], [1.793, 3.464, 19.097], [3.466, 0.796, 20.273], [5.259, 2.064, 20.59], [5.592, 7.777, 17.073], [3.488, 0.682, 22.344], [3.49, 8.655, 22.543], [10.533, 0.872, 20.24], [10.44, 7.358, 18.757], [7.65, -0.158, 14.85], [1.739, 9.769, 22.83], [6.993, 0.679, 22.344], [7.038, 6.144, 20.227], [3.488, 5.933, 22.346], [1.72, 4.778, 20.674], [5.241, 4.517, 22.825], [8.748, 9.194, 17.009], [5.243, 5.884, 24.3], [10.474, 4.395, 18.778], [10.49, 8.653, 22.538], [5.242, 3.076, 24.352], [5.222, -0.445, 20.604], [6.992, 8.651, 22.537], [7.036, 0.906, 20.227], [3.368, 7.3, 18.263], [2.005, 0.408, 16.341], [1.741, 0.636, 24.305], [5.353, -0.003, 17.055], [10.433, 5.989, 20.201], [3.491, 1.93, 23.93], [5.44, 5.612, 16.021], [8.74, 8.327, 24.354], [1.738, 8.328, 24.355], [5.303, 7.325, 20.02], [6.731, 4.71, 18.743], [3.541, 6.181, 20.18], [3.49, 7.181, 23.931], [5.242, 8.326, 24.354], [1.742, 3.079, 24.357], [8.258, 4.804, 16.794], [8.742, 0.636, 24.303], [1.843, 7.255, 20.384], [5.24, 0.634, 24.299], [3.491, 3.403, 22.541], [10.491, 0.682, 22.347], [6.992, 7.179, 23.927], [10.49, 7.18, 23.927], [3.544, 2.144, 18.618], [3.832, 1.228, 16.682], [2.42, 3.879, 14.772], [3.501, 4.662, 18.814], [10.81, 1.447, 16.598], [10.492, -0.578, 18.83], [8.896, 9.024, 15.176], [3.384, -0.611, 18.748], [4.412, 1.259, 12.599], [7.311, 0.581, 16.827], [7.115, 6.287, 16.653], [8.937, 1.938, 17.027], [3.284, 8.032, 15.18], [1.791, 2.114, 20.591], [6.724, 2.179, 18.453], [1.054, 3.003, 16.107], [7.619, 7.079, 18.384], [1.628, 9.202, 15.183], [1.434, 8.514, 16.903], [7.91, 7.315, 15.306], [0.682, 4.777, 14.294], [3.886, 6.78, 16.425], [2.138, 2.315, 13.618], [2.502, -0.255, 13.781], [3.794, 2.974, 15.734], [10.333, 0.037, 15.339]]}, "run_times": ["melt and quench of 2 cells with the learned potential PET-MAD, 64 runs (170 atoms): 2,376 to 5,275 s each on 4 vCPUs (AMD EPYC, Intel Xeon).", "r²SCAN relaxation, 128 runs (170 atoms): 103 to 959 s each on 16 vCPUs (AMD EPYC, Intel Xeon).", "HSE06 single point, 4 runs (170 atoms): 453 to 756 s each on 16 vCPUs (AMD EPYC, Intel Xeon)."]}